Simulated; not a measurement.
{"film": "amorphous Ga–Zn oxide (Ga:Zn = 1:5)", "defect": "none", "method": "Plane-wave PAW DFT in VASP 6.6.1, with the potentials In_d, Ga_d_GW, Zn, O and H, at 450 eV, in a periodic amorphous cell of about 72 metal atoms, made self-consistent at the one k-point (¼, ¼, ¼). Each run begins with a rough one in PBEsol, which in a charged cell gives a BRMIX warning, as it starts from neutral atoms. Every run is a single point at a structure that r²SCAN relaxed in our DFT code, in a cell that a learned potential had quenched. r²SCAN and LAK are meta-GGAs, and HSE06 is a screened hybrid. A shift is a core electron's binding energy, as XPS sees it, less its element's mean in the perfect cell. An initial-state shift has no hole, and is that of the depth of r²SCAN's 1s level, for the metals too. A shift with the hole comes from the cost in total energy of taking an electron from one atom's O 1s, In 3d, Ga 2p or Zn 2p shell and out of the cell, while the valence electrons relax, without spin, and the atoms and the other core electrons are held. That cost less the 1s level's depth is set against its mean over eight O, or two atoms of that metal, drawn at random from the perfect cell, and the difference is added to the initial-state shift. So a cell's drawn atoms of one element have the same mean shift in every method, and the methods' agreement on the metals is partly by construction. The crystals were relaxed in r²SCAN in VASP, and then run likewise. In, Ga and Zn count as bonded to O within 2.65, 2.35 and 2.5 Å, and to H within 2.45, 2.2 and 2.25, and H to O within 1.3.", "film's_making": "The film is modelled by 7 cubic, periodic and stoichiometric cells of 150 atoms, with no surface and no hydrogen of their own. A learned potential cooled each from a melt, at 30 K/ps from 1,900 to 700 K, at no pressure. Most compositions were cooled more slowly, but those like this one then tend to crystallise. 1 more of this film's cells was dropped for beginning to crystallise. r²SCAN relaxed the cells to zero pressure, though a cube keeps a shear stress of about 1 GPa, and aged them: it put a vacancy (neutral, and +2) or a proton at each O, or a hydride beside each metal atom, relaxed, undid that and relaxed again, and kept any form that was over 0.04 eV lower with no O–O or metal–metal bond. A wider search can still find lower ones. A sputtered or ALD film isn't made so, and its structure may differ.", "known_errors": "An initial-state shift can have the wrong sign beside a defect: in our first 450 or so defects, r²SCAN's hole added 0.4 to 1.0 eV at a hydroxyl, and took 0.3 to 1.0 eV from a metal with trapped electrons, 0.2 ± 0.1 from a hydride's metal and 0.1 ± 0.2 from an O beside a vacancy. Beside a charged defect that was alone, with no free carriers, the shifts would be roughly 0.2 eV higher for each positive charge and lower for each negative one, which can be 100% of them, and that isn't added. The few drawn atoms leave the zero of the shifts with a hole unsure by about 0.04 eV, or 8% of a shift of 0.5 eV. In five defects' cells, a cutoff of 600 eV or four k-points moved r²SCAN's shifts by at most 0.01 eV, or 2% of their mean size. Between gases, such shifts were within about 5% of those of PySCF with all electrons, though each metal had only two or three gases. No larger cell was tried, and no second code has repeated a film.", "lab_check": "Against hydroxyls' measured O 1s shifts in eight crystalline hydroxides and oxyhydroxides, r²SCAN's were 14% (0.16 eV) off on average, mostly too small, which passes our bar of 25%. LAK's and HSE06's were 12% off. In amorphous InGaZnO₄, ZnGa₂O₄ and ZnAl₂O₄, seven separations of O 1s from a metal's line, less the same in that metal's own oxide, were 92% (0.23 eV) off in r²SCAN, which misses that bar, though the sources themselves scatter by 0.1 to 0.3 eV. The shifts of metal–metal bonds in GaSe and InSe had the right sign and were 33% too small, but are too few for a test. No shift at a vacancy or a hydride was checked.", "series": "XPS shifts: perfect cells of amorphous Ga–Zn oxide (Ga:Zn = 1:5)", "cell": {"name": "cell 2", "atoms": "Ga12 Zn60 O78", "side_Å": 12.43, "film's_density_g/cm³": 5.27}, "atoms": [{"line": "Ga 2p of atom 1", "neighbours": "O at 1.83, 1.86, 1.86 and 1.89 Å; nearest metal Zn at 2.83 Å", "initial-state_shift_in_r²SCAN_eV": 0.11, "shift_with_the_hole_eV": {"r²SCAN": 0.08, "LAK": 0.09, "HSE06": 0.1}}, {"line": "Ga 2p of atom 3", "neighbours": "O at 1.83, 1.84, 1.84 and 1.89 Å; nearest metal Zn at 2.96 Å", "initial-state_shift_in_r²SCAN_eV": -0.21, "shift_with_the_hole_eV": {"r²SCAN": -0.19, "LAK": -0.19, "HSE06": -0.2}}, {"line": "Zn 2p of atom 22", "neighbours": "O at 1.95, 1.96, 2.06, 2.12 and 2.31 Å; nearest metal Zn at 2.87 Å", "initial-state_shift_in_r²SCAN_eV": -0.17, "shift_with_the_hole_eV": {"r²SCAN": -0.06, "LAK": -0.03, "HSE06": -0.1}}, {"line": "Zn 2p of atom 27", "neighbours": "O at 1.84, 1.90 and 1.92 Å; nearest metal Zn at 2.97 Å", "initial-state_shift_in_r²SCAN_eV": 0.55, "shift_with_the_hole_eV": {"r²SCAN": 0.44, "LAK": 0.41, "HSE06": 0.48}}, {"line": "O 1s of atom 72", "neighbours_(and_how_many_O_each_metal_has)": "Ga at 1.85 Å (4 O), Zn at 1.91 Å (4 O), Zn at 1.93 Å (4 O)", "initial-state_shift_in_r²SCAN_eV": -0.22, "shift_with_the_hole_eV": {"r²SCAN": -0.11, "LAK": -0.1, "HSE06": -0.12}}, {"line": "O 1s of atom 75", "neighbours_(and_how_many_O_each_metal_has)": "Ga at 1.83 Å (4 O), Zn at 1.95 Å (4 O), Zn at 2.04 Å (4 O), Zn at 2.10 Å (5 O)", "initial-state_shift_in_r²SCAN_eV": 0.01, "shift_with_the_hole_eV": {"r²SCAN": 0.12, "LAK": 0.12, "HSE06": 0.12}}, {"line": "O 1s of atom 91", "neighbours_(and_how_many_O_each_metal_has)": "Ga at 1.89 Å (4 O), Zn at 1.89 Å (3 O), Zn at 2.01 Å (4 O), Zn at 2.06 Å (4 O)", "initial-state_shift_in_r²SCAN_eV": 0.57, "shift_with_the_hole_eV": {"r²SCAN": 0.69, "LAK": 0.68, "HSE06": 0.71}}, {"line": "O 1s of atom 112", "neighbours_(and_how_many_O_each_metal_has)": "Zn at 1.96 Å (4 O), Zn at 2.03 Å (4 O), Zn at 2.05 Å (4 O), Zn at 2.10 Å (4 O)", "initial-state_shift_in_r²SCAN_eV": 0.01, "shift_with_the_hole_eV": {"r²SCAN": -0.2, "LAK": -0.19, "HSE06": -0.21}}, {"line": "O 1s of atom 117", "neighbours_(and_how_many_O_each_metal_has)": "Zn at 1.95 Å (4 O), Zn at 1.97 Å (4 O), Zn at 1.97 Å (4 O), Zn at 2.00 Å (4 O)", "initial-state_shift_in_r²SCAN_eV": -0.26, "shift_with_the_hole_eV": {"r²SCAN": -0.26, "LAK": -0.28, "HSE06": -0.32}}, {"line": "O 1s of atom 124", "neighbours_(and_how_many_O_each_metal_has)": "Zn at 1.92 Å (3 O), Zn at 1.95 Å (4 O), Zn at 2.01 Å (4 O), Zn at 2.20 Å (4 O)", "initial-state_shift_in_r²SCAN_eV": 0.47, "shift_with_the_hole_eV": {"r²SCAN": 0.3, "LAK": 0.3, "HSE06": 0.32}}, {"line": "O 1s of atom 137", "neighbours_(and_how_many_O_each_metal_has)": "Ga at 1.85 Å (4 O), Zn at 1.88 Å (4 O), Zn at 1.91 Å (4 O)", "initial-state_shift_in_r²SCAN_eV": -0.21, "shift_with_the_hole_eV": {"r²SCAN": -0.05, "LAK": -0.03, "HSE06": -0.04}}, {"line": "O 1s of atom 148", "neighbours_(and_how_many_O_each_metal_has)": "Zn at 1.93 Å (4 O), Zn at 1.97 Å (4 O), Zn at 2.02 Å (4 O), Zn at 2.05 Å (4 O)", "initial-state_shift_in_r²SCAN_eV": 0.58, "shift_with_the_hole_eV": {"r²SCAN": 0.47, "LAK": 0.46, "HSE06": 0.49}}], "initial-state_shifts_of_all_its_atoms_in_r²SCAN_eV": {"Ga": {"atoms": 12, "standard_deviation": 0.22, "least": -0.43, "most": 0.41, "mean_by_neighbours,_where_three_or_more_have_them": {"the 12 with 4 O": 0.0}}, "Zn": {"atoms": 60, "standard_deviation": 0.38, "least": -0.84, "most": 1.25, "mean_by_neighbours,_where_three_or_more_have_them": {"the 4 with 3 O": 0.89, "the 50 with 4 O": -0.05, "the 6 with 5 O": -0.16}}, "O": {"atoms": 78, "standard_deviation": 0.38, "least": -1.06, "most": 0.72, "mean_by_neighbours,_where_three_or_more_have_them": {"the 18 with GaZn2": -0.29, "the 22 with GaZn3": 0.32, "the 3 with Zn3": -0.83, "the 30 with Zn4": -0.02}}}, "mean_binding_energy_of_O_1s_less_a_metal_line's,_less_the_same_in_its_crystalline_oxide_eV": {"Ga 2p, against β-Ga₂O₃": {"r²SCAN": -0.2, "LAK": -0.17, "HSE06": -0.22}, "Zn 2p, against ZnO": {"r²SCAN": -0.33, "LAK": -0.32, "HSE06": -0.35}}, "mean_seconds_for_one_hole_on_16_vCPUs,_with_the_last_two_starting_from_r²SCAN's_orbitals": {"the start in PBEsol": 229, "r²SCAN": 267, "LAK": 331, "HSE06": 2376}, "run_times": ["r²SCAN ground state, with core levels and field gradients, in VASP (150 atoms): 541 s on 16 vCPUs (AMD EPYC).", "single points with a core hole in r²SCAN, then LAK, then HSE06, in VASP, 12 runs (150 atoms): 2,375 to 3,831 s each on 16 vCPUs (AMD EPYC, Intel Xeon).", "LAK ground state, with core levels and field gradients, in VASP (150 atoms): 456 s on 16 vCPUs (AMD EPYC).", "HSE06 ground state, with core levels and field gradients, in VASP (150 atoms): 2,820 s on 16 vCPUs (AMD EPYC)."]}